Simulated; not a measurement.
{"formula": "CeNi5Si2", "space_group": "Immm", "property": "orbital make-up of the electronic states", "method": {"name": "r²SCAN, with Löwdin's projections of the states", "program": "our DFT code", "known_error": "In our tests on 61 crystals, our DFT code and VASP agreed within 0.05 eV on a centre and 1 point on a share nine times in ten, but another choice of orbitals often changes a share by 10 to 60% of itself, and typically moves a centre by 0.1 eV, or by 0.3 for an early metal's d and 0.7 for a metal's p."}, "notes": ["Our DFT code projects the states on free atoms' orbitals, made orthogonal by Löwdin's method, and our own script averages over energy, so counts and shares are approximate.", "A shell's centre is the mean energy of the middle 80% of its filled states, over all its element's atoms, and its marks are the means around their 10% and 90% points. Its count includes its share of the bonds, so a formally empty shell has one too.", "Energies are from the Fermi level, and states are counted down to −12 eV, or −17 for Ce 5d and Si 3p. A shell may have gaps between its marks, so its centre is a mean and needn't be a level. Weight in a distant band can pull a mark far out, and the centre too.", "Densities of states are of both spins, and are converged to about 5%, except beside narrow peaks and in dips. Those at the Fermi level are averaged over about 0.1 eV, so beside a steep edge they take in its tail.", "The rest of the states lies in shells that aren't named, such as most elements' outer s, or in no orbital, as between the atoms. Most metals' empty p shells aren't projected on, so their neighbours' counts and shares take in part of that weight.", "The d shell of Ce is wide enough to take in part of the neighbours' states, so its weight in the filled states and at the Fermi level can be too high.", "These states are calculated without spin–orbit coupling, which would split Ce 4f.", "The remaining notes are on the crystal's structure and ground state.", "r²SCAN leaves the 4f electron of trivalent Ce at the Fermi level, which can make an insulator a metal. A partly filled 4f shell has several states in r²SCAN, and a calculation can end in one that is up to 0.1 eV per atom above the lowest.", "r²SCAN can give a metal moments that are too large, or that the real one lacks, and can choose the wrong order."], "structure": {"cell": {"a": 3.643, "b": 6.484, "c": 9.129}, "sites": [["Ce", "2a", 0, 0, 0], ["Ni", "2d", 0.5, 0, 0.5], ["Ni", "8l", 0, 0.1876, 0.3509], ["Si", "4j", 0.5, 0, 0.2585]], "relaxed_in": "r²SCAN", "starting_structure": "a calculated one from the Alexandria database"}, "values": {"filled_shells": {"Ce 5d": {"electrons_per_atom": 2.6, "centre_eV": -2.89, "lower_mark_eV": -7.2, "upper_mark_eV": -0.6}, "Ce 4f": {"electrons_per_atom": 1.1, "centre_eV": -0.66, "lower_mark_eV": -2.7, "upper_mark_eV": -0.1}, "Ni 3d": {"electrons_per_atom": 8.9, "centre_eV": -2.28, "lower_mark_eV": -3.9, "upper_mark_eV": -1.1}, "Si 3p": {"electrons_per_atom": 3.0, "centre_eV": -4.16, "lower_mark_eV": -6.1, "upper_mark_eV": -1.2}}, "states_at_the_fermi_level_per_eV_per_atom": 0.76, "mean_states_per_eV_per_atom_in_ranges_from_the_fermi_level": {"−1.5 to 0 eV": 1.07, "−0.3 to 0 eV": 0.68, "0 to 0.3 eV": 0.88, "0 to 1.5 eV": 1.44}, "shares_at_the_fermi_level_percent": {"Ni 3d": 46, "Ce 4f": 28, "Si 3p": 11, "Ce 5d": 7, "the rest": 9}, "states_at_the_fermi_level_per_eV_per_atom_of_its_element": {"Ce 5d": 0.41, "Ce 4f": 1.67, "Ni 3d": 0.56, "Si 3p": 0.33}}, "ground_state": {"method": "r²SCAN", "program": "our DFT code", "energy_above_hull_meV_per_atom": 59, "magnetic_order": "antiferromagnetic"}, "notes_on_the_results": {"notes": ["Within 1.5 eV of the Fermi level the density of states, per eV and atom and averaged over about 0.1 eV, is highest (2.87) at +1.25 eV. It stays above half of that from +1.02 to +1.43 eV. Within 1.5 eV of the Fermi level it is lowest (0.52) at −0.35 eV."]}, "run_times": {"this_property": ["Our DFT code, r²SCAN single point with density of states (16 atoms, 294 k-points, 1,859-point k-mesh for the density of states, spin-polarised): 3.2 min on 16 vCPUs (Intel Xeon)."]}}